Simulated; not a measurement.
{"formula": "Hf7SiO16", "space_group": "P-1", "property": "band gap under pressure", "method": {"name": "r²SCAN, from cells of slightly less and more volume with the shape and atoms relaxed, at 0 K", "program": "dft", "known_error": "In our tests of r²SCAN on nine mostly stiff crystals without moments, the gap's dE/d ln V was on average 1.0 eV from the measured one and its dE/dP 7 meV per GPa, though a soft crystal's error per GPa can be many times that."}, "notes": ["The slopes leave out spin–orbit coupling, which can change them.", "The remaining notes are on the crystal's structure and ground state.", "The gap in r²SCAN is typically 20 to 30% too narrow, by our tests."], "values": {"gap_slope_with_pressure_meV_per_GPa": null, "gap_slope_with_log_volume_eV": null, "least_direct_gap_slope_with_log_volume_eV": null, "hydrostatic_bulk_modulus_GPa": null}, "structure": {"cell": {"a": 6.778, "b": 7.879, "c": 10.13, "alpha": 91.28, "beta": 91.38, "gamma": 93.54}, "sites": [["Hf", "2i", -0.0001, 0.2681, 0.2424], ["Hf", "2i", 0.0047, 0.7237, 0.2646], ["Hf", "2i", 0.2452, 0.0355, 0.5164], ["Hf", "2i", 0.2501, 0.0372, 0.031], ["Hf", "2i", 0.255, 0.4814, 0.4837], ["Hf", "2i", 0.2563, 0.4997, 0.9712], ["Hf", "2i", 0.4882, 0.7804, 0.2237], ["Si", "2i", 0.4589, 0.7764, 0.7185], ["O", "2i", 0.0316, 0.9142, 0.8969], ["O", "2i", 0.0339, 0.9264, 0.3871], ["O", "2i", 0.0413, 0.4956, 0.6264], ["O", "2i", 0.0408, 0.4816, 0.1231], ["O", "2i", 0.1595, 0.2502, 0.4117], ["O", "2i", 0.2038, 0.2567, 0.895], ["O", "2i", 0.21, 0.8193, 0.1338], ["O", "2i", 0.2302, 0.8334, 0.6469], ["O", "2i", 0.2852, 0.6742, 0.3538], ["O", "2i", 0.2943, 0.254, 0.6405], ["O", "2i", 0.3035, 0.6758, 0.8326], ["O", "2i", 0.3225, 0.2264, 0.1828], ["O", "2i", 0.4518, 1.0078, 0.881], ["O", "2i", 0.4581, 0.0313, 0.3698], ["O", "2i", 0.4688, 0.5764, 0.1047], ["O", "2i", 0.4824, 0.6113, 0.6058]], "relaxed_in": "r²SCAN", "starting_structure": "a calculated one from the Open Quantum Materials Database"}, "ground_state": {"method": "r²SCAN", "program": "dft", "energy_above_hull_meV_per_atom": 97, "band_gap_eV": 4.99, "band_gap_with_spin_orbit_eV": 4.98, "magnetic_order": "none"}, "notes_on_the_results": {"notes": ["Under pressure the structure rearranges, with atoms moving by up to 0.29 Å, so the numbers that follow may be far off, and don't count as results. With 2% less and more volume (steps of 0.02 in ln V), and the shape and atoms relaxed, the pressure changes by +1.61 and −3.05 GPa, which is a bulk modulus of 116 GPa. Each 1% of volume changes a by 0.00%, b by 0.69% and c by 0.30%, and the angles too. The r²SCAN gap changes by +39 meV when squeezed and by −6 meV when stretched. Those make no single slope, as the bottom of the conduction bands moves to another k-point when squeezed. The squeezed side alone gives a dE/d ln V of −1.97 eV and the stretched side −0.32, and neither counts as a result. The least direct gap is given no slope, since the cell folds the bands of a smaller one."]}, "run_times": {"this_property": ["r²SCAN relaxation in a fixed cell, 11 runs (48 atoms, 72 k-points): from 64 s (3 steps) to 3.5 min (6 steps) on 16 vCPUs, summing to 19 min.", "r²SCAN single point with band energies, 3 runs (48 atoms, 24 k-points): from 22 s to 39 s (both of those: bands at 52 k-points) on 16 vCPUs (AMD EPYC), summing to 89 s.", "Together these used 5.6 vCPU-hours."]}}